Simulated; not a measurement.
{"formula": "Ni3Ge2", "space_group": "R-3m", "property": "relaxed structure and formation energy", "method": {"name": "r²SCAN", "program": "dft", "known_error": "On alloys and other crystals with few anions or none in our tests, it missed measured formation enthalpies by 0.05 eV per atom and volumes by 1.5% on average. Its competing phases and elements may have used one too. Put on one zero, their energies agreed within 0.13 meV per atom in nine of ten, but about one magnetic run in fifty ended in another state."}, "notes": ["A learned potential took the relaxation's first steps, and DFT finished it. No distortion of lower symmetry was looked for, except any that an order of spins or orbitals brings, so the crystal may be unstable against one.", "The hull is built from a list of measured and predicted phases of these elements, in the same method. Most of those were relaxed by a learned potential and then loosely by DFT, which in a few left the potential's cell as it was.", "In our tests the cohesive energies of 22 transition metals missed by 0.4 eV per atom on average, and a compound carries its elements' errors in proportion.", "The states at the Fermi level are averaged over about 0.1 eV.", "A label such as Ge1 counts that element's sites, in the structure's order.", "The formation energy is relative to ferromagnetic fcc Ni and diamond Ge."], "values": {"formation_energy_eV_per_atom": -0.264, "energy_above_hull_meV_per_atom": 6, "cohesive_energy_eV_per_atom": 4.61, "band_gap_eV": 0.0, "states_at_fermi_level_per_eV_per_atom": 0.6, "unenhanced_sommerfeld_coefficient_mJ_per_K2_per_mol_of_atoms": 1.4, "density_g_per_cm3": 8.24, "volume_Å3_per_atom": 12.95, "magnetic_order": "none", "dimensions_of_bonding": 3, "is_polar": false, "nearest_neighbours_Å": {"Ni–Ge": 2.37}, "neighbours": {"Ni": "5 Ge at 2.37 to 2.49 Å and 6 Ni (2 at 2.43, 2 at 2.50 and 2 at 2.68 Å)", "Ge1": "9 Ni (3 at 2.46 and 6 at 2.49 Å)", "Ge2": "6 Ni (3 at 2.37 and 3 at 2.42 Å)"}, "shortest_distances_of_other_pairs_Å": {"Ge–Ge": 2.85}, "lowest_mixture_of_other_formulas": [{"formula": "Ni5Ge3", "space_group": "C2/c", "share_of_atoms": 0.8, "formation_energy_eV_per_atom": -0.27, "structure_is_from": "the Materials Project"}, {"formula": "NiGe", "space_group": "Pnma", "share_of_atoms": 0.2, "formation_energy_eV_per_atom": -0.263, "structure_is_from": "the Materials Project"}], "energy_above_that_mixture_meV_per_atom": 4}, "structure": {"cell": {"a": 4.936, "c": 18.414}, "sites": [["Ni", "18h", 0.1642, 0.8358, 0.4379], ["Ge", "6c", 0, 0, 0.1205], ["Ge", "6c", 0, 0, 0.331]], "relaxed_in": "r²SCAN", "before_relaxation": {"source": "a calculated one from the Open Quantum Materials Database", "space_group": "R-3m", "cell": {"a": 5.007, "c": 18.589}, "sites": [["Ni", "18h", 0.1642, 0.8358, 0.438], ["Ge", "6c", 0, 0, 0.119], ["Ge", "6c", 0, 0, 0.3312]]}}, "notes_on_the_results": {"notes": ["The crystal lies 6 meV per atom above another structure of this formula, one built by analogy with a form of Ni₃Sn₂, in space group Pnma. That structure has a formation energy of −0.271 eV per atom and 12.5 Å³ per atom, and is listed with 20 atoms in its primitive cell. On its own mesh of k-points, that structure's gap is zero in r²SCAN.", "No lower state came from starting with parallel or opposed spins."]}, "run_times": {"relaxation_and_ground_state": ["The learned potential PET-OMat, first guess at the structure, which DFT may not use (10 atoms): 8 s on 4 vCPUs (AMD EPYC).", "r²SCAN single point, 8 runs (10 atoms): from 8 s (288 k-points, light settings) to 22 s (245 k-points, spin-polarised, light settings) on 4 vCPUs (AMD EPYC), summing to 1.8 min.", "r²SCAN single point, 4 runs (spin-polarised, light settings): from 9 s (20 atoms, 144 k-points) to 14 s (10 atoms, 245 k-points) on 16 vCPUs (AMD EPYC), summing to 43 s.", "r²SCAN relaxation (10 atoms, 320 k-points, 6 steps): 13 s on 16 vCPUs (AMD EPYC).", "r²SCAN single point with band energies (10 atoms, 320 k-points, bands at 209 k-points): 10 s on 16 vCPUs (AMD EPYC).", "Together these used 25 vCPU-minutes."]}}